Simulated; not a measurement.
{"formula": "Hf2MoGa", "space_group": "P4/mmm", "property": "Bader charges", "method": {"name": "r²SCAN, with Bader's analysis of the density", "program": "our DFT code", "known_error": "In our tests on over 100 crystals, our DFT code's and VASP's mean charges of an element differed by 0.01 e in the median, and by about 0.3 e at most, in perchlorates, where our DFT code's match a calculation with all the electrons."}, "notes": ["A Bader charge is not an oxidation state: in a salt it's usually smaller, and in an alloy it also counts how the atoms share the space.", "Our own script averages the atoms' charges, and gives any maximum of the density on a bond between two like atoms of a non-metal or metalloid to those atoms.", "Electrons between the atoms, as in an electride, count as an atom's unless the density has a maximum there.", "The values leave out spin–orbit coupling."], "values": {"mean_charges_e": {"Hf": 1.14, "Mo": -1.15, "Ga": -1.13}, "mean_basin_volumes_Å3": {"Hf": 15.3, "Mo": 21.6, "Ga": 20.8}}, "structure": {"cell": {"a": 3.406, "c": 6.305}, "sites": [["Hf", "2g", 0, 0, 0.2417], ["Mo", "1c", 0.5, 0.5, 0], ["Ga", "1d", 0.5, 0.5, 0.5]], "relaxed_in": "r²SCAN", "starting_structure": "a calculated one from the Alexandria database"}, "ground_state": {"method": "r²SCAN", "program": "our DFT code", "energy_above_hull_meV_per_atom": 21, "magnetic_order": "none"}, "run_times": {"this_property": ["Our DFT code, r²SCAN single point with Bader charges (4 atoms, 2,744 k-points): 26 s on 4 vCPUs (AMD EPYC)."]}}